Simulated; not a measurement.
{"formula": "CuSn2Sb3", "space_group": "Cc", "property": "surface energy and work function", "of": {"face": "(0 1 0)", "termination": "Sb, with CuSnSb at 0.20 Å beneath it as cut"}, "method": {"name": "r²SCAN+rVV10 on a slab", "program": "dft", "known_error": "In our r²SCAN tests, work functions were 0.2 eV too low on average and up to 0.7 (37 faces of 16 crystals), and five elements' mean surface energies within 21% of measurement; compounds' are untested."}, "notes": ["The surface stress is rough: in our test on one face of a metal, it went from 0.8 to 1.9 N/m with the mesh and the thickness.", "The cut breaks 3.6 Cu–Sb (2.52 Å) and 3.6 Sn–Sb (2.85 Å) bonds per nm², for the two new faces together.", "The slab is bare and stoichiometric. A learned potential (PET-OMat) chose its cut and starting positions, from which r²SCAN+rVV10 relaxed it. A reconstruction may have been missed, and no other thickness was tried.", "The values leave out spin–orbit coupling."], "structure": {"cell": {"a": 7.728, "b": 13.352, "c": 7.716, "beta": 109.68}, "sites": [["Cu", "4a", 0, 0.0805, 0], ["Sn", "4a", 0.0046, 0.2453, 0.5131], ["Sn", "4a", 0.023, 0.4178, 0.0136], ["Sb", "4a", 0.3488, 0.0826, 0.1227], ["Sb", "4a", 0.3939, 0.2642, 0.6215], ["Sb", "4a", 0.4093, 0.4332, 0.1558]], "relaxed_in": "r²SCAN+rVV10", "starting_structure": "a calculated one from the Alexandria database", "slab": {"atoms": 24, "thickness_A": 13.4, "surface_cell": {"a": 7.73, "b": 7.72, "gamma": 109.7}}}, "values": {"surface_energy_J_per_m2": 0.68, "work_function_eV": 4.58, "tensile_surface_stress_averaged_over_directions_N_per_m": 0.2, "outer_atoms_move_out_from_slab_middle_A": {"Sb": 0.06}}, "ground_state": {"method": "r²SCAN+rVV10", "program": "dft", "energy_above_hull_meV_per_atom": 39, "magnetic_order": "none"}, "notes_on_the_results": {"notes": ["Another cut of this face gives 0.78 J/m²."]}, "run_times": {"this_property": ["The learned potential PET-OMat, first guess at the structure, which DFT may not use (12 atoms): 12 s on 4 vCPUs (AMD EPYC).", "The learned potential PET-OMat, screening and relaxations of candidate slabs, 4 runs (at most 112 atoms): from 53 s (1 face) to 6.7 min (14 faces) on 16 vCPUs, summing to 10 min.", "r²SCAN+rVV10 relaxation in a fixed cell (24 atoms, 25 k-points, cell with vacuum, 6 steps): 97 s on 16 vCPUs (AMD EPYC).", "r²SCAN+rVV10 single point (24 atoms, 64 k-points, cell with vacuum): 2.1 min on 16 vCPUs (AMD EPYC).", "r²SCAN+rVV10 single point (12 atoms, 576 k-points): 6.0 min on 4 vCPUs (AMD EPYC 7R13).", "r²SCAN+rVV10 single point (12 atoms, 490 k-points): 5 s on one H100 GPU.", "r²SCAN+rVV10 relaxation in a fixed cell, 4 runs (cell with vacuum): from 85 s (24 atoms, 25 k-points, 6 steps) to 9.2 min (48 atoms, 15 k-points, 11 steps) on 16 vCPUs (Intel Xeon), summing to 15 min.", "r²SCAN+rVV10 single point, 6 runs: from 55 s (24 atoms, 49 k-points, cell with vacuum) to 5.8 min (48 atoms, 28 k-points, cell with vacuum) on 16 vCPUs (Intel Xeon), summing to 15 min.", "Together these used 12 vCPU-hours and 5 s of an H100.", "These runs were for 5 cuts of its faces together."]}}